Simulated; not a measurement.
{"formula": "Sr2Ca3As4", "space_group": "P2_1/c", "property": "lattice thermal conductivity", "of": {"temperature_K": 600}, "method": {"name": "the phonons' Boltzmann equation with three-phonon, four-phonon and isotope scattering, and wave-like tunnelling between branches, on forces from r²SCAN+rVV10", "program": "The DFT code, phono3py 4.13 and FourPhonon 1.3, with our own scripts for the force constants", "known_error": "In our test of r²SCAN near 300 K on 7 crystals with such strongly damped phonons, it was typically a factor of 1.4 from the measured value, and mostly too low."}, "notes": ["Sr and Ca are ordered here on sites with like surroundings, over which a real sample may mix them at random. The conductivity is the ordered model's. Scattering by disorder is left out, so the disordered alloy's may be several times lower, above all where it mixes unlike masses.", "The conductivity is a mean over directions, for the perfect lattice as it is at 0 K, whether or not that survives to this temperature.", "The force constants were fitted to the forces in 78 randomly displaced supercells, with Born charges found by perturbation theory with r²SCAN.", "The strongest bonds set the cubic forces' share, which says little of a loosely held atom.", "The carriers' medians are weighted by the heat that each mode carries, and that of the free path needn't be the product of the other two. These medians follow whichever modes still carry the heat, so more scattering can raise them.", "Branches are counted from the lowest at each wavevector.", "The phonons' mesh has 441 wavevectors, and a listed mode's share of the heat is that of all its equivalent wavevectors together. The modes nearest Γ also stand for the longer waves that the mesh misses, so their shares, and those of the lowest frequencies, depend on the mesh. The four-phonon rates are sampled at random, so the lifetime and share of a mode that is scattered mostly that way can be far off.", "Tunnelling between branches is in the conductivity, and is left out of the shares of the heat and of the medians.", "An element's sites are numbered in the order in which the structure lists them.", "Wavevectors q are in the reciprocal axes of the conventional cell."], "caution": "Some of these results are doubtful; see the notes after them.", "values": {"conductivity_W_per_m_K": 0.88, "conductivity_by_axis_W_per_m_K": {"a": 0.82, "b": 0.87, "c": 0.9}, "principal_conductivities_W_per_m_K": [0.8, 0.87, 0.97], "isotopically_pure_conductivity_W_per_m_K": 0.88, "conductivity_in_100_nm_grains_W_per_m_K": 0.78, "conductivity_by_axis_within_one_100_nm_grain_W_per_m_K": {"a": 0.73, "b": 0.77, "c": 0.8}, "frequency_below_which_heat_is_carried_in_100_nm_grains_cm-1": {"50%": 46, "90%": 129}, "percent_of_heat_by_the_lowest_three_branches_in_100_nm_grains": 67, "lattice_thermal_diffusivity_mm2_per_s": 0.57, "isochoric_heat_capacity_MJ_per_m3_K": 1.55, "heat_carriers": {"median_free_path_nm": 9.7, "median_speed_km_per_s": 2.4, "median_lifetime_ps": 3.8, "percent_of_heat_capacity_that_carries_half_the_heat": 0.7}, "frequency_below_which_heat_is_carried_cm-1": {"50%": 41, "90%": 118}, "percent_of_heat_by_frequency_cm-1": {"0 to 20": 11, "20 to 40": 35, "40 to 60": 25, "60 to 80": 10, "80 to 100": 5, "100 to 120": 4, "120 to 140": 4, "140 to 160": 2, "over 160": 4}, "percent_of_heat_by_branch": {"1": 20, "2": 27, "3": 24, "4": 3, "5": 2, "6": 3, "7 to 54": 21}, "modes_that_carry_the_most_heat": [{"branch": 3, "at": "q = (0, 0, 1/9)", "equivalent_wavevectors": 2, "frequency_cm-1": 25, "speed_km_per_s": 4.8, "lifetime_ps": 16, "percent_of_heat": 3.4}, {"branch": 3, "at": "q = (0, 1/7, 0)", "equivalent_wavevectors": 2, "frequency_cm-1": 28, "speed_km_per_s": 4.6, "lifetime_ps": 9.8, "percent_of_heat": 2.6}, {"branch": 3, "at": "q = (0, 1/7, 1/9)", "equivalent_wavevectors": 4, "frequency_cm-1": 38, "speed_km_per_s": 4.6, "lifetime_ps": 6.1, "percent_of_heat": 2.5}, {"branch": 3, "at": "q = (1/7, 1/7, 0)", "equivalent_wavevectors": 4, "frequency_cm-1": 41, "speed_km_per_s": 4.5, "lifetime_ps": 5.7, "percent_of_heat": 2.3}, {"branch": 3, "at": "q = (1/7, 0, 0)", "equivalent_wavevectors": 2, "frequency_cm-1": 29, "speed_km_per_s": 4.6, "lifetime_ps": 7.7, "percent_of_heat": 1.9}, {"branch": 3, "at": "q = (1/7, 1/7, −1/9)", "equivalent_wavevectors": 4, "frequency_cm-1": 37, "speed_km_per_s": 3.9, "lifetime_ps": 6.2, "percent_of_heat": 1.8}, {"branch": 2, "at": "q = (0, 1/7, 1/9)", "equivalent_wavevectors": 4, "frequency_cm-1": 22, "speed_km_per_s": 2.8, "lifetime_ps": 12, "percent_of_heat": 1.8}, {"branch": 2, "at": "q = (0, 1/7, 0)", "equivalent_wavevectors": 2, "frequency_cm-1": 19, "speed_km_per_s": 3.1, "lifetime_ps": 14, "percent_of_heat": 1.7}], "heat_capacity_weighted_anharmonic_linewidth_percent_of_frequency": 4.3, "cubic_forces_at_classical_thermal_displacements_percent_of_harmonic": 26, "four_phonon_percent_of_heat_carrying_phonons_scattering": 18, "tunnelling_percent_of_conductivity": 27}, "structure": {"cell": {"a": 8.422, "b": 7.887, "c": 7.839, "beta": 113.66}, "sites": [["Sr", "4e", 0.3115, 0.1815, 0.451], ["Ca", "2a", 0, 0, 0], ["Ca", "4e", 0.2819, 0.6516, 0.2846], ["As", "4e", 0.0042, 0.1145, 0.6151], ["As", "4e", 0.3969, 0.5381, 0.6763]], "relaxed_in": "r²SCAN+rVV10", "starting_structure": "a guess, made by putting other elements into another crystal's structure, and relaxing or resizing it with learned potentials"}, "ground_state": {"method": "r²SCAN+rVV10", "program": "dft", "energy_above_hull_meV_per_atom": 0, "magnetic_order": "none"}, "notes_on_the_results": {"notes": ["The direction of the lowest principal value lies 16° from a.", "The conductivity would be 18% higher without four-phonon scattering, and unchanged in the relaxation-time approximation.", "Our own correction for the longest sound waves, which phono3py's mesh samples poorly, gives 11% of the conductivity.", "The grains' walls are taken to scatter every phonon. The conductivity in grains includes 0.24 W/(m K) of tunnelling, which was calculated again with the walls' scattering added to the modes' widths. The values by axis within one grain include tunnelling.", "Tunnelling isn't calculated again for the mean values without four-phonon scattering and with one isotope of each element, but is held at 0.24 W/(m K).", "By the fitted force constants, the lowest optical mode at Γ is 59 cm⁻¹, with 45% of its kinetic energy on Sr, 42% on As (24% on As2 and 18% on As1) and 13% on Ca (12% on Ca2); and the lowest mode of the waves that double the cell, at q = (1/2, 0, 0), is 36 cm⁻¹, with 52% of its kinetic energy on Sr, 37% on As (23% on As1 and 15% on As2) and 11% on Ca. Under 40 cm⁻¹ the fit can be off by tens of cm⁻¹, and can hide a weak instability. A mode can be low because its atoms are heavy, so these shares needn't show which atom is held most loosely.", "At 600 K its phonons are strongly damped. Heat then also shifts their frequencies, which is left out, and can change the value by a third or more.", "A separate calculation of its harmonic spectrum, by frozen waves, found no imaginary mode at its own wavevectors.", "The remaining notes are on the crystal's structure and ground state.", "At its size, the gap in r²SCAN+rVV10 is typically 20 to 40% too narrow, by our tests, and can be under half the real one."]}, "run_times": {"this_property": ["Drawing of randomly displaced supercells: 2 s on 4 vCPUs (AMD EPYC).", "r²SCAN+rVV10 single point, 82 runs: from 11 s (54 atoms, 4 k-points) to 1.8 min (90 atoms, 9 k-points) on 16 vCPUs (Intel Xeon), summing to 48 min.", "r²SCAN DFPT permittivity and Born charges with their ground state (18 atoms, 90 k-points, further k-points of its own for the field's response): 3.5 min on 16 vCPUs (Intel Xeon).", "phono3py and FourPhonon, phonon Boltzmann transport with three-phonon scattering and randomly sampled four-phonon processes, after a fit of force constants to given forces (18 atoms, 441 three-phonon q-points): 7.2 min on 16 vCPUs (AMD EPYC).", "Together these used 16 vCPU-hours."]}}